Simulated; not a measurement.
{"formula": "AuAlTe", "space_group": "C2/m", "property": "Seebeck coefficient against doping and temperature", "of": {"carriers": "holes"}, "method": {"name": "Boltzmann equation at a constant relaxation time, on r²SCAN's bands with spin–orbit coupling and without rVV10", "program": "The DFT code and BoltzTraP2 26.3.1", "known_error": "In our tests on six undoped semimetals at 300 K, it had the wrong sign in four, and missed the measured coefficients by 9 to 177 μV/K. In later tests with the DFT code on ScAs and WSi₂, whose bands overlap by over 1 eV, it had the right signs, and missed their small coefficients by up to 7 μV/K. Our only test on a doped crystal whose bands overlap by over 0.1 eV in r²SCAN was Cu₃SbSe₄, which is really a semiconductor, and there it missed measured coefficients by up to 340 μV/K."}, "notes": ["BoltzTraP2 interpolated the bands from 618 k-points that symmetry leaves distinct, and misses further points near the edges by about 8 meV.", "Each mass is that of one parabolic band with as many holes and the same conductivity or Seebeck coefficient. Those are of the holes alone, and count the undoped crystal's own among them.", "The values without an axis are for grains of all orientations side by side. In so low a symmetry the axes are the conductivity's principal ones, which are found anew at each doping and temperature.", "While one sign of carrier conducts, the coefficient depends on how the relaxation time changes with energy, and not on its length. The second set of values has scattering in proportion to the density of states, which in doped crystals missed measurements by more, nearly always falling short, and sometimes had the wrong sign. Among undoped semimetals it had the measured sign in CoSi, NbP, NbAs, TaAs and ScAs, but on r²SCAN's bands not in Fe₂VAl.", "Doping only moves the Fermi level in the static crystal's bands, which is crude at 10²¹ per cm³. Phonon drag and polarons are left out, and whether the crystal can be so doped or so heated isn't calculated."], "caution": "Some of these results are doubtful; see the notes after them.", "structure": {"cell": {"a": 11.19, "b": 4.342, "c": 6.72, "beta": 116.63}, "sites": [["Au", "4i", 0.071, 0, 0.3308], ["Al", "4i", 0.3225, 0, 0.4783], ["Te", "4i", 0.3934, 0, 0.15]], "relaxed_in": "r²SCAN+rVV10", "starting_structure": "a calculated one from the Alexandria database"}, "values": {"net_doping_per_cm3": [1e+18, 1e+19, 1e+20, 1e+21], "seebeck_coefficient_microvolt_per_K": {"300 K": [-8, -8, -3, 20], "600 K": [-13, -12, -3, 36], "900 K": [-13, -12, -2, 47]}, "seebeck_coefficient_with_scattering_by_density_of_states_microvolt_per_K": {"300 K": [7, 7, 11, -4], "600 K": [26, 26, 29, 6], "900 K": [39, 40, 41, 18]}, "seebeck_coefficient_by_axis_microvolt_per_K": {"best conducting": {"300 K": [1, 1, 16, 22], "600 K": [4, 5, 15, 40], "900 K": [12, 13, 23, 54]}, "second": {"300 K": [6, 7, 6, 17], "600 K": [16, 17, 29, 31], "900 K": [25, 26, 37, 42]}, "third": {"300 K": [-46, -48, -61, 31], "600 K": [-87, -89, -104, 37], "900 K": [-121, -122, -133, 0]}}, "conductivity_over_relaxation_time_1e18_per_ohm_m_s": {"300 K": [48, 48, 47, 96], "600 K": [52, 52, 51, 95], "900 K": [57, 57, 57, 94]}, "conductivity_over_relaxation_time_by_axis_1e18_per_ohm_m_s": {"best conducting": {"300 K": [55, 55, 57, 140], "600 K": [60, 60, 62, 140], "900 K": [69, 69, 70, 140]}, "second": {"300 K": [55, 55, 56, 140], "600 K": [58, 58, 61, 130], "900 K": [65, 65, 68, 130]}, "third": {"300 K": [34, 34, 27, 9.1], "600 K": [36, 36, 30, 9.4], "900 K": [39, 38, 33, 11]}}, "undoped_seebeck_coefficient_microvolt_per_K": {"300 K": -8, "600 K": -13, "900 K": -13}, "undoped_seebeck_coefficient_with_scattering_by_density_of_states_microvolt_per_K": {"300 K": 7, "600 K": 26, "900 K": 39}, "undoped_seebeck_coefficient_by_axis_microvolt_per_K": {"best conducting": {"300 K": 1, "600 K": 4, "900 K": 12}, "second": {"300 K": 6, "600 K": 16, "900 K": 25}, "third": {"300 K": -46, "600 K": -87, "900 K": -121}}, "undoped_conductivity_over_relaxation_time_1e18_per_ohm_m_s": {"300 K": 48, "600 K": 52, "900 K": 57}, "undoped_conductivity_over_relaxation_time_by_axis_1e18_per_ohm_m_s": {"best conducting": {"300 K": 55, "600 K": 60, "900 K": 69}, "second": {"300 K": 55, "600 K": 58, "900 K": 65}, "third": {"300 K": 34, "600 K": 36, "900 K": 39}}, "undoped_carriers_of_each_sign_per_cm3": {"300 K": 2.3e+20, "600 K": 2.5e+20, "900 K": 3e+20}, "fermi_level_below_the_valence_band_top_eV": {"300 K": [0.32, 0.32, 0.35, 0.67], "600 K": [0.33, 0.33, 0.36, 0.67], "900 K": [0.35, 0.35, 0.37, 0.66]}, "conductivity_mass_in_electron_masses": {"300 K": [0.24, 0.24, 0.24, 0.29], "600 K": [0.24, 0.24, 0.25, 0.3], "900 K": [0.25, 0.25, 0.25, 0.31]}, "seebeck_mass_in_electron_masses": {"300 K": [0.42, 0.42, 0.45, 0.65], "600 K": [0.45, 0.45, 0.47, 0.61], "900 K": [0.49, 0.49, 0.5, 0.58]}, "highest_power_factor_over_relaxation_time_1e10_W_per_m_K2_s": {"300 K": 3.6, "600 K": 12, "900 K": 20}, "doping_at_that_power_factor_per_cm3": {"300 K": 1e+21, "600 K": 9e+20, "900 K": 1e+21}, "seebeck_coefficient_at_that_power_factor_microvolt_per_K": {"300 K": 20, "600 K": 37, "900 K": 47}, "overlap_of_these_bands_eV": 0.5}, "ground_state": {"method": "r²SCAN+rVV10", "program": "dft", "energy_above_hull_meV_per_atom": 59, "magnetic_order": "none"}, "notes_on_the_results": {"notes": ["The undoped crystal's own electrons and holes change the coefficient by 10 μV/K or more up to 10²⁰ per cm³ at 300 K, up to 10²⁰ at 600 K and up to 10²⁰ at 900 K, and the second set's often at heavier doping and lower temperature too. Those values, of which some even have their sign reversed, hang on the overlap, and on giving electrons and holes the same relaxation time. r²SCAN can close a real gap. HSE06 gives these bands no gap.", "The bands have an overlap of 0.50 eV, against an overlap of 0.42 eV without spin–orbit coupling. A narrow gap or an overlap can change much with the method, and these results with it.", "Within 0.3 eV of their top, the valence bands have maxima at the zone-boundary point k = (1, 0, 0) (one valley). Here k is in the reciprocal axes of the conventional cell. Valleys with a barrier of under 15 meV between them count as one.", "If the real crystal has a gap, even HSE06 may leave it too narrow or closed, since the structure was relaxed without one, which can move the bonds that set it.", "The undoped values hang on the overlap, and the coefficient above all on the assumption that electrons and holes have the same relaxation time. At 300, 600 and 900 K the two sets disagree even in its sign, so the bands alone don't settle it.", "The highest power factor is sought among the dopings of 10¹⁷ to 10²¹ per cm³ that give the coefficient the carriers' own sign, and leave the Fermi level within 0.5 eV of the overlap. At 300 and 900 K it is still rising at one of those limits. At 300, 600 and 900 K its coefficient is under 100 μV/K in size, so the carriers' own conduction of heat would leave a poor thermoelectric."]}, "run_times": {"this_property": ["r²SCAN single point, 2 runs (6 atoms): 11 s (72 k-points) and 39 s (576 k-points) on 4 vCPUs (Intel Xeon).", "r²SCAN single point with band energies, 2 runs (6 atoms, 360 k-points): 20 s (bands at 424 k-points) and 25 s (bands at 1,447 k-points) on 16 vCPUs (Intel Xeon).", "r²SCAN single point with band energies, 2 runs (6 atoms, 360 k-points): 28 s (bands at 10 k-points) and 36 s (bands at 50 k-points) on 4 vCPUs (Intel Xeon).", "r²SCAN+SOC single point with band energies, 3 runs (6 atoms, 384 k-points): from 25 s (bands at 86 k-points) to 51 s (bands at 270 k-points) on 16 vCPUs (Intel Xeon), summing to 2.1 min.", "BoltzTraP2, band interpolation and Boltzmann transport (6 atoms, 5 bands, 618 irreducible k-points): 5 s on 4 vCPUs (AMD EPYC).", "BoltzTraP2, band interpolation and search for valleys (6 atoms, 5 bands, 618 irreducible k-points): 4 s on 4 vCPUs (AMD EPYC).", "Together these used 54 vCPU-minutes."]}}